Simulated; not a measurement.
{"formula": "MgHgSe2", "space_group": "P2_1/m", "property": "relaxed structure and formation energy", "method": {"name": "r²SCAN+rVV10", "program": "dft"}, "notes": ["A learned potential took the relaxation's first steps, and DFT finished it. No distortion of lower symmetry was looked for, except any that an order of spins or orbitals brings, so the crystal may be unstable against one.", "The values with spin–orbit coupling rest on a further run, with no atom moved. All the others leave it out.", "The hull is built from a list of measured and predicted phases of these elements, in the same method. Most of those were relaxed by a learned potential and then loosely by DFT, which in a few left the potential's cell as it was.", "A label such as Se1 counts that element's sites, in the structure's order.", "The formation energy is relative to hcp Mg, solid Hg and trigonal Se.", "Without spin–orbit coupling, a narrow gap in r²SCAN+rVV10 of a compound of Sb, Te, Hg or Tl can be too wide as well as too narrow."], "values": {"formation_energy_eV_per_atom": -0.811, "energy_above_hull_meV_per_atom": 52, "cohesive_energy_eV_per_atom": 2.8, "band_gap_eV": 0.98, "gap_is_direct": true, "least_direct_gap_eV": 0.98, "density_g_per_cm3": 6.56, "volume_Å3_per_atom": 24.25, "magnetic_order": "none", "formation_energy_with_spin_orbit_eV_per_atom": -0.817, "band_gap_with_spin_orbit_eV": 0.96, "least_direct_gap_with_spin_orbit_eV": 0.96, "dimensions_of_bonding": 3, "is_polar": false, "nearest_neighbours_Å": {"Hg–Se": 2.51, "Mg–Se": 2.68}, "neighbours": {"Mg": "6 Se (2 at 2.68, 2 at 2.78 and 2 at 2.79 Å) [MgSe₆ octahedron, angles 79 to 101°]", "Hg": "3 Se (1 at 2.51, 1 at 2.52 and 1 at 2.72 Å) [distorted HgSe₃ trigonal plane]", "Se1": "1 Hg at 2.51 Å and 4 Mg (2 at 2.78 and 2 at 2.79 Å)", "Se2": "2 Hg at 2.52 and 2.72 Å and 2 Mg at 2.68 Å"}, "shortest_distances_of_other_pairs_Å": {"Mg–Mg": 3.39, "Hg–Hg": 3.52}, "lowest_mixture_of_other_formulas": [{"formula": "HgSe", "space_group": "P3_221", "share_of_atoms": 0.5, "formation_energy_eV_per_atom": -0.254, "structure_is_from": "the Materials Project"}, {"formula": "MgSe", "space_group": "Fm-3m", "share_of_atoms": 0.5, "formation_energy_eV_per_atom": -1.473, "structure_is_from": "the Materials Project"}], "energy_above_that_mixture_meV_per_atom": 52}, "structure": {"cell": {"a": 4.024, "b": 6.781, "c": 7.113, "beta": 91.62}, "sites": [["Mg", "2a", 0, 0, 0], ["Hg", "2e", 0.3893, 0.25, 0.4735], ["Se", "2e", 0.5055, 0.25, 0.1281], ["Se", "2e", 0.9332, 0.25, 0.709]], "relaxed_in": "r²SCAN+rVV10", "before_relaxation": {"source": "a calculated one from the Alexandria database", "space_group": "P2_1/m", "cell": {"a": 4.086, "b": 6.978, "c": 7.178, "beta": 90.94}, "sites": [["Mg", "2a", 0, 0, 0], ["Hg", "2e", 0.4137, 0.25, 0.4778], ["Se", "2e", 0.5006, 0.25, 0.1257], ["Se", "2e", 0.9452, 0.25, 0.7137]]}}, "notes_on_the_results": {"notes": ["Through its 6 Se, Mg shares faces with 2 Mg, edges with 2 Mg, and corners with 4 Mg (Mg–Se–Mg 142°) and 8 Hg. Through its 3 Se, Hg shares corners with 8 Mg and 2 Hg (Hg–Se–Hg 100°).", "Another structure of this formula, one from Alexandria in space group Pmn2_1, lies 18 meV per atom below the crystal. That structure has a formation energy of −0.829 eV per atom and 27.4 Å³ per atom, and is listed with 8 atoms in its primitive cell. On its own mesh of k-points, that structure's gap is 0.9 eV in r²SCAN+rVV10 (a full calculation, which looks between those k-points, may find it up to 1 eV narrower, or closed).", "The HgSe in the mixture lies 24 meV per atom below its usual form, which is in space group F-43m (COD 9000047).", "No moments survive from a start with parallel spins.", "The band gap is direct, at Γ."], "on_the_method": {"known_error": "On compounds with a large volume per atom in our tests, it missed measured formation enthalpies by 0.06 eV per atom and volumes by 1.7% on average. Its competing phases and elements may have used any of our builds. Put on one zero, their energies agreed within 0.13 meV per atom in nine of ten, but about one magnetic run in fifty ended in another state."}}, "run_times": {"relaxation_and_ground_state": ["The learned potential PET-MAD, first guess at the structure, which DFT may not use (8 atoms): 18 s on 4 vCPUs (Intel Xeon).", "r²SCAN+rVV10 single point, 3 runs (8 atoms): from 8 s (60 k-points) to 17 s (192 k-points) on 4 vCPUs (AMD EPYC), summing to 39 s.", "r²SCAN+rVV10 relaxation (8 atoms, 90 k-points, 7 steps): 11 s on 16 vCPUs (AMD EPYC).", "r²SCAN+rVV10 single point with band energies (8 atoms, 128 k-points, bands at 198 k-points): 11 s on 16 vCPUs (AMD EPYC).", "r²SCAN+rVV10 single point with band energies (8 atoms, 128 k-points, bands at 5 k-points): 13 s on 4 vCPUs (AMD EPYC).", "r²SCAN+rVV10+SOC single point with band energies (8 atoms, 60 k-points, bands at 12 k-points): 9 s on 16 vCPUs (AMD EPYC).", "Together these used 13 vCPU-minutes."]}}